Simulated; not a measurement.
{"formula": "Cs2NpO2F4", "space_group": "C2/m", "property": "magnetic ordering temperature, exchange couplings and magnons", "method": {"name": "r²SCAN+U (U = 1 eV on Np) fit to collinear orders' energies, with a classical Monte Carlo", "program": "The DFT code and UppASD 6.0.2", "known_error": "Our tests had too few crystals with such spins to give its error."}, "notes": ["These values belong to the calculated collinear order, which may well not be the real one, and another order would have others.", "The couplings are from the energies of collinear orders, with the relaxed crystal held. 18 runs were made, in cells of up to 36 atoms. The k-meshes have 12 to 36 points.", "The remaining notes are on the crystal's structure and ground state.", "The ground state's moments on neptunium are the spins alone, without the orbital moments that spin–orbit coupling brings. The real moments on neptunium, and their order, may be quite different, or they may vanish.", "With spin–orbit coupling a gap in r²SCAN+U is usually too narrow, so it needn't be nearer the real one than the gap without.", "r²SCAN+U can choose the wrong magnetic order, or give one to a crystal that really has none."], "caution": "Some of these results are doubtful; see the notes after them.", "values": {"curie_temperature_K": null}, "structure": {"cell": {"a": 11.011, "b": 6.65, "c": 4.992, "beta": 91.56}, "sites": [["Cs", "4i", 0.337, 0, 0.6979], ["Np", "2a", 0, 0, 0], ["O", "4i", 0.1299, 0, 0.223], ["F", "8j", 0.0866, 0.2422, 0.7779]], "relaxed_in": "r²SCAN+U (U = 1 eV on Np)", "starting_structure": "a calculated one from the Alexandria database"}, "ground_state": {"method": "r²SCAN+U", "program": "dft", "energy_above_hull_meV_per_atom": 0, "magnetic_order": "ferromagnetic", "kind_of_order_is_decided_in_this_method": false}, "notes_on_the_results": {"notes": ["Because of the f moments of Np, none of the figures below is given as a value.", "They are fitted to E = −Σ J e·e over pairs of unit vectors, so a positive J favours parallel spins. There are 6 couplings, out to 8.3 Å, which take in those of longer bonds. The fit misses the energies by 0.00 meV per spin, where those energies span 0.01 meV per spin. The spins are Np 1.0 μB, by the orders' net moments. Spin–orbit coupling is left out, and the functional describes the f moments of Np badly, so what follows may be far from the truth.", "No coupling reaches 0.01 meV, so its spins are as good as free, and there are no values.", "The remaining notes are on the crystal's structure and ground state.", "The magnetic order is undecided, since the lowest states are too close to rank with confidence."]}, "run_times": {"this_property": ["r²SCAN+U single point, 6 runs (18 atoms, 24 k-points, spin-polarised): 56 to 91 s each on 4 vCPUs (Intel Xeon), summing to 7.8 min.", "r²SCAN+U single point, 12 runs (spin-polarised): from 19 s (18 atoms, 24 k-points) to 73 s (36 atoms, 18 k-points) on 16 vCPUs (Intel Xeon), summing to 9.0 min.", "Together these used 2.9 vCPU-hours."]}}